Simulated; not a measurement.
{"formula": "CuGaI2Br2", "space_group": "C2", "property": "band gap", "method": {"name": "HSE06, without phonons or spin–orbit coupling, but for the values that name the coupling", "program": "dft", "known_error": "In our tests on 80 compounds of Cu or Ag, HSE06 missed the measured gap by 0.35 eV on average, and was usually too narrow."}, "notes": ["The change that spin–orbit coupling makes to the gap is from HSE06 made self-consistent with it.", "Coordinates of k are in the reciprocal axes of the conventional cell.", "The remaining notes are on the crystal's structure and ground state.", "r²SCAN binds monovalent Cu in halides too weakly against divalent Cu and the metal, by 0.3 to 0.5 eV for each Cu atom in our tests against measurement. So it makes the real CuCl, CuBr and CuI unstable, and halides with less Cu too stable."], "structure": {"cell": {"a": 8.427, "b": 10.915, "c": 5.868, "beta": 134.56}, "sites": [["Cu", "2a", 0, 0, 0], ["Ga", "2b", 0, 0.756, 0.5], ["I", "4c", 0.2461, 0.6256, 1.0069], ["Br", "4c", 0.2306, 0.8783, 0.4954]], "relaxed_in": "r²SCAN+rVV10", "starting_structure": "a calculated one from the Open Quantum Materials Database"}, "values": {"band_gap_eV": 3.11, "gap_type": "indirect, but nearly direct", "valence_top_at": "Γ", "conduction_bottom_at": "zone-boundary point k = (1, 0, −0.5)", "least_direct_gap_eV": 3.12, "least_direct_gap_at": "Γ", "band_gap_with_spin_orbit_eV": 2.97, "gap_type_with_spin_orbit": "direct, or nearly so", "least_direct_gap_with_spin_orbit_eV": 2.97}, "ground_state": {"method": "r²SCAN+rVV10", "program": "dft", "energy_above_hull_meV_per_atom": 4, "band_gap_eV": 2.05, "band_gap_with_spin_orbit_eV": 1.99, "magnetic_order": "none"}, "run_times": {"this_property": ["HSE06 single point with band energies (6 atoms, 60 k-points, bands at 7 k-points): 18 s on 16 vCPUs (AMD EPYC).", "HSE06 single point (6 atoms, 16 k-points): 5 s on 16 vCPUs (AMD EPYC).", "HSE06+SOC single point (6 atoms, 16 k-points): 30 s on 16 vCPUs (Intel Xeon).", "Together these used 14 vCPU-minutes."]}}